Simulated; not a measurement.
{"formula": "K3Ac3US8", "space_group": "R-3m", "property": "Bader charges", "method": {"name": "r²SCAN+rVV10, with Bader's analysis of the density", "program": "our DFT code", "known_error": "In our tests on over 100 crystals, our DFT code's and VASP's mean charges of an element differed by 0.01 e in the median, and by about 0.3 e at most, in perchlorates, where our DFT code's match a calculation with all the electrons."}, "notes": ["Sites are numbered by element in the order of the structure's list, and are given only where an element's atoms differ by 0.05 e or more.", "A Bader charge is not an oxidation state: in a salt it's usually smaller, and in an alloy it also counts how the atoms share the space.", "Our own script averages the atoms' charges, and gives any maximum of the density on a bond between two like atoms of a non-metal or metalloid to those atoms.", "The values leave out spin–orbit coupling.", "The remaining notes are on the crystal's structure and ground state.", "A partly filled 5f shell has several states in r²SCAN, and a calculation can end in one that is up to 0.1 eV per atom above the lowest, with another gap and another ranking of the magnetic orders.", "The ground state's moments on uranium are the spins alone, without the orbital moments that spin–orbit coupling brings. The real moments on uranium, and their order, may be quite different, or they may vanish.", "r²SCAN puts the filled 5f levels of uranium too high and the empty ones too low, so the real gap may be much wider than r²SCAN's.", "r²SCAN+rVV10 can choose the wrong magnetic order, or give one to a crystal that really has none."], "structure": {"cell": {"a": 8.691, "c": 21.882}, "sites": [["K", "9d", 0.5, 0, 0.5], ["Ac", "9e", 0.5, 0, 0], ["U", "3a", 0, 0, 0], ["S", "6c", 0, 0, 0.2602], ["S", "18h", 0.1538, 0.8462, 0.0675]], "relaxed_in": "r²SCAN+rVV10", "starting_structure": "a calculated one from the Alexandria database"}, "values": {"mean_charges_e": {"K": 0.82, "Ac": 2.07, "U": 2.14, "S": -1.35}, "charges_of_unlike_sites_e": {"S1": -1.43, "S2": -1.33}, "mean_basin_volumes_Å3": {"K": 22.0, "Ac": 25.5, "U": 20.0, "S": 37.1}}, "ground_state": {"method": "r²SCAN+rVV10", "program": "our DFT code", "energy_above_hull_meV_per_atom": 54, "magnetic_order": "antiferromagnetic", "kind_of_order_is_decided_in_this_method": false}, "notes_on_the_results": {"notes": ["The basins leave out 4% of the cell, where the density is under 0.001 electrons per bohr³."]}, "run_times": {"this_property": ["Our DFT code, r²SCAN+rVV10 single point with Bader charges, with its SCF unconverged (30 atoms, 60 k-points, spin-polarised): 22 min on 16 vCPUs (Intel Xeon).", "Our DFT code, r²SCAN+rVV10 single point with Bader charges (30 atoms, 60 k-points, spin-polarised): 21 min on 32 vCPUs (Intel Xeon).", "Together these used 17 vCPU-hours."]}}